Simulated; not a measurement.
{"series": "dissociative adsorption, as the face changes (reaction: SiHCl₃(g) → SiHCl₂* + Cl*; crystal: Si; cover of the other sites: none; at whichever two nearby dimer atoms give the lowest path (bare Si and bare Si))", "what_changes": "the face", "about": "These values are gathered from the members' own records, and the series may have further members that aren't given here. A pair of members is compared in the methods that have both. The methods disagree on it if two put it in opposite orders, each by more than any stated margin, and it's otherwise too close to tell if one is within that margin. Signs are counted likewise. A percentage is null where the mean size is within the margin. Agreement between methods doesn't show that they're right.", "quantities": [{"quantity": "the barrier from the lowest earlier minimum on the surface to the saddle, in eV", "methods_and_checks": ["Plane-wave PAW DFT on slabs in the DFT code, with no zero-point terms. A learned potential proposed the structures, r²SCAN+rVV10 converged them, and any other method is a single point on those. This sort of step missed our check against measurements. Against 3 measured activation energies of hydrides' and HCl's sticking on Si(001) and Ge(001), with zero-point terms added and the lowest of our mechanisms for each, r²SCAN+rVV10 was off by 0.33 eV on average (98% of their mean size), and too low in each. On the same structures the error was 0.26 eV (77%) in HSE06-D3(BJ), 0.21 eV (62%) in rev-vdW-DF2, 0.19 eV (57%) in RPBE. An apparent activation energy of sticking is only a rough measure of the saddle's energy from the gas. RPBE has no dispersion term, so can put a state that dispersion binds, as it does a large adsorbed molecule, far too high. The methods' agreement is therefore also counted without it."], "members": [{"member": "(001)-2×1", "note": "Its own record lists a doubt.", "r²SCAN+rVV10": 0.14, "HSE06-D3(BJ)": 0.1, "rev-vdW-DF2": 0.16, "RPBE": 0.24}, {"member": "(001)-2×1 in a cell of four dimers", "r²SCAN+rVV10": 0.14, "HSE06-D3(BJ)": 0.1, "rev-vdW-DF2": 0.16, "RPBE": 0.23}], "agreement": {"margin": 0.03, "all methods but RPBE": {"on_each_member's_sign": {"agree": 2, "disagree": 0}, "on_each_pair's_order": {"agree": 0, "disagree": 0, "too_close_to_tell": 1}}, "all methods": {"on_each_member's_sign": {"agree": 2, "disagree": 0}, "on_each_pair's_order": {"agree": 0, "disagree": 0, "too_close_to_tell": 1}}, "HSE06-D3(BJ) against r²SCAN+rVV10": {"on_each_member's_sign": {"agree": 2, "disagree": 0}, "on_each_pair's_order": {"agree": 0, "disagree": 0, "too_close_to_tell": 1}, "mean_difference": -0.04, "mean_absolute_difference_as_percent_of_the_mean_size": 28.6, "mean_absolute_difference_in_changes_between_members_as_percent_of_their_mean_size": null}, "rev-vdW-DF2 against r²SCAN+rVV10": {"on_each_member's_sign": {"agree": 2, "disagree": 0}, "on_each_pair's_order": {"agree": 0, "disagree": 0, "too_close_to_tell": 1}, "mean_difference": 0.02, "mean_absolute_difference_as_percent_of_the_mean_size": 14.3, "mean_absolute_difference_in_changes_between_members_as_percent_of_their_mean_size": null}, "RPBE against r²SCAN+rVV10": {"on_each_member's_sign": {"agree": 2, "disagree": 0}, "on_each_pair's_order": {"agree": 0, "disagree": 0, "too_close_to_tell": 1}, "mean_difference": 0.095, "mean_absolute_difference_as_percent_of_the_mean_size": 67.9, "mean_absolute_difference_in_changes_between_members_as_percent_of_their_mean_size": null}}}, {"quantity": "the largest rise on the whole way from the reactants to the products, any desorption included, in eV", "methods_and_checks": ["Plane-wave PAW DFT on slabs in the DFT code, with no zero-point terms. A learned potential proposed the structures, r²SCAN+rVV10 converged them, and any other method is a single point on those. This sort of step missed our check against measurements. Against 3 measured activation energies of hydrides' and HCl's sticking on Si(001) and Ge(001), with zero-point terms added and the lowest of our mechanisms for each, r²SCAN+rVV10 was off by 0.33 eV on average (98% of their mean size), and too low in each. On the same structures the error was 0.26 eV (77%) in HSE06-D3(BJ), 0.21 eV (62%) in rev-vdW-DF2, 0.19 eV (57%) in RPBE. An apparent activation energy of sticking is only a rough measure of the saddle's energy from the gas. RPBE has no dispersion term, so can put a state that dispersion binds, as it does a large adsorbed molecule, far too high. The methods' agreement is therefore also counted without it."], "members": [{"member": "(001)-2×1", "note": "Its own record lists a doubt.", "r²SCAN+rVV10": 0.14, "HSE06-D3(BJ)": 0.1, "rev-vdW-DF2": 0.16, "RPBE": 0.4}, {"member": "(001)-2×1 in a cell of four dimers", "r²SCAN+rVV10": 0.14, "HSE06-D3(BJ)": 0.1, "rev-vdW-DF2": 0.16, "RPBE": 0.38}], "agreement": {"margin": 0.03, "all methods but RPBE": {"on_each_member's_sign": {"agree": 2, "disagree": 0}, "on_each_pair's_order": {"agree": 0, "disagree": 0, "too_close_to_tell": 1}}, "all methods": {"on_each_member's_sign": {"agree": 2, "disagree": 0}, "on_each_pair's_order": {"agree": 0, "disagree": 0, "too_close_to_tell": 1}}, "HSE06-D3(BJ) against r²SCAN+rVV10": {"on_each_member's_sign": {"agree": 2, "disagree": 0}, "on_each_pair's_order": {"agree": 0, "disagree": 0, "too_close_to_tell": 1}, "mean_difference": -0.04, "mean_absolute_difference_as_percent_of_the_mean_size": 28.6, "mean_absolute_difference_in_changes_between_members_as_percent_of_their_mean_size": null}, "rev-vdW-DF2 against r²SCAN+rVV10": {"on_each_member's_sign": {"agree": 2, "disagree": 0}, "on_each_pair's_order": {"agree": 0, "disagree": 0, "too_close_to_tell": 1}, "mean_difference": 0.02, "mean_absolute_difference_as_percent_of_the_mean_size": 14.3, "mean_absolute_difference_in_changes_between_members_as_percent_of_their_mean_size": null}, "RPBE against r²SCAN+rVV10": {"on_each_member's_sign": {"agree": 2, "disagree": 0}, "on_each_pair's_order": {"agree": 0, "disagree": 0, "too_close_to_tell": 1}, "mean_difference": 0.25, "mean_absolute_difference_as_percent_of_the_mean_size": 178.6, "mean_absolute_difference_in_changes_between_members_as_percent_of_their_mean_size": null}}}, {"quantity": "the saddle's energy from the gas, in eV", "methods_and_checks": ["Plane-wave PAW DFT on slabs in the DFT code, with no zero-point terms. A learned potential proposed the structures, r²SCAN+rVV10 converged them, and any other method is a single point on those. This sort of step missed our check against measurements. Against 3 measured activation energies of hydrides' and HCl's sticking on Si(001) and Ge(001), with zero-point terms added and the lowest of our mechanisms for each, r²SCAN+rVV10 was off by 0.33 eV on average (98% of their mean size), and too low in each. On the same structures the error was 0.26 eV (77%) in HSE06-D3(BJ), 0.21 eV (62%) in rev-vdW-DF2, 0.19 eV (57%) in RPBE. An apparent activation energy of sticking is only a rough measure of the saddle's energy from the gas. RPBE has no dispersion term, so can put a state that dispersion binds, as it does a large adsorbed molecule, far too high. The methods' agreement is therefore also counted without it."], "members": [{"member": "(001)-2×1", "note": "Its own record lists a doubt.", "r²SCAN+rVV10": -0.26, "HSE06-D3(BJ)": -0.44, "rev-vdW-DF2": -0.23, "RPBE": 0.4}, {"member": "(001)-2×1 in a cell of four dimers", "r²SCAN+rVV10": -0.26, "HSE06-D3(BJ)": -0.44, "rev-vdW-DF2": -0.24, "RPBE": 0.38}], "agreement": {"margin": 0.03, "all methods but RPBE": {"on_each_member's_sign": {"agree": 2, "disagree": 0}, "on_each_pair's_order": {"agree": 0, "disagree": 0, "too_close_to_tell": 1}}, "all methods": {"on_each_member's_sign": {"agree": 0, "disagree": 2}, "on_each_pair's_order": {"agree": 0, "disagree": 0, "too_close_to_tell": 1}}, "HSE06-D3(BJ) against r²SCAN+rVV10": {"on_each_member's_sign": {"agree": 2, "disagree": 0}, "on_each_pair's_order": {"agree": 0, "disagree": 0, "too_close_to_tell": 1}, "mean_difference": -0.18, "mean_absolute_difference_as_percent_of_the_mean_size": 69.2, "mean_absolute_difference_in_changes_between_members_as_percent_of_their_mean_size": null}, "rev-vdW-DF2 against r²SCAN+rVV10": {"on_each_member's_sign": {"agree": 2, "disagree": 0}, "on_each_pair's_order": {"agree": 0, "disagree": 0, "too_close_to_tell": 1}, "mean_difference": 0.025, "mean_absolute_difference_as_percent_of_the_mean_size": 9.6, "mean_absolute_difference_in_changes_between_members_as_percent_of_their_mean_size": null}, "RPBE against r²SCAN+rVV10": {"on_each_member's_sign": {"agree": 0, "disagree": 2}, "on_each_pair's_order": {"agree": 0, "disagree": 0, "too_close_to_tell": 1}, "mean_difference": 0.65, "mean_absolute_difference_as_percent_of_the_mean_size": 250.0, "mean_absolute_difference_in_changes_between_members_as_percent_of_their_mean_size": null}}}, {"quantity": "the adsorption energy, in eV", "methods_and_checks": ["Plane-wave PAW DFT on slabs in the DFT code, with no zero-point terms. A learned potential proposed the structures, r²SCAN+rVV10 converged them, and any other method is a single point on those. This sort of step missed our check against measurements. Against 3 measured activation energies of hydrides' and HCl's sticking on Si(001) and Ge(001), with zero-point terms added and the lowest of our mechanisms for each, r²SCAN+rVV10 was off by 0.33 eV on average (98% of their mean size), and too low in each. On the same structures the error was 0.26 eV (77%) in HSE06-D3(BJ), 0.21 eV (62%) in rev-vdW-DF2, 0.19 eV (57%) in RPBE. An apparent activation energy of sticking is only a rough measure of the saddle's energy from the gas. RPBE has no dispersion term, so can put a state that dispersion binds, as it does a large adsorbed molecule, far too high. The methods' agreement is therefore also counted without it."], "members": [{"member": "(001)-2×1", "note": "Its own record lists a doubt.", "r²SCAN+rVV10": -0.4, "HSE06-D3(BJ)": -0.54, "rev-vdW-DF2": -0.39, "RPBE": 0.16}, {"member": "(001)-2×1 in a cell of four dimers", "r²SCAN+rVV10": -0.4, "HSE06-D3(BJ)": -0.54, "rev-vdW-DF2": -0.39, "RPBE": 0.15}], "agreement": {"margin": 0.03, "all methods but RPBE": {"on_each_member's_sign": {"agree": 2, "disagree": 0}, "on_each_pair's_order": {"agree": 0, "disagree": 0, "too_close_to_tell": 1}}, "all methods": {"on_each_member's_sign": {"agree": 0, "disagree": 2}, "on_each_pair's_order": {"agree": 0, "disagree": 0, "too_close_to_tell": 1}}, "HSE06-D3(BJ) against r²SCAN+rVV10": {"on_each_member's_sign": {"agree": 2, "disagree": 0}, "on_each_pair's_order": {"agree": 0, "disagree": 0, "too_close_to_tell": 1}, "mean_difference": -0.14, "mean_absolute_difference_as_percent_of_the_mean_size": 35.0, "mean_absolute_difference_in_changes_between_members_as_percent_of_their_mean_size": null}, "rev-vdW-DF2 against r²SCAN+rVV10": {"on_each_member's_sign": {"agree": 2, "disagree": 0}, "on_each_pair's_order": {"agree": 0, "disagree": 0, "too_close_to_tell": 1}, "mean_difference": 0.01, "mean_absolute_difference_as_percent_of_the_mean_size": 2.5, "mean_absolute_difference_in_changes_between_members_as_percent_of_their_mean_size": null}, "RPBE against r²SCAN+rVV10": {"on_each_member's_sign": {"agree": 0, "disagree": 2}, "on_each_pair's_order": {"agree": 0, "disagree": 0, "too_close_to_tell": 1}, "mean_difference": 0.555, "mean_absolute_difference_as_percent_of_the_mean_size": 138.8, "mean_absolute_difference_in_changes_between_members_as_percent_of_their_mean_size": null}}}, {"quantity": "the reaction energy, in eV", "methods_and_checks": ["Plane-wave PAW DFT on slabs in the DFT code, with no zero-point terms. A learned potential proposed the structures, r²SCAN+rVV10 converged them, and any other method is a single point on those. This sort of step missed our check against measurements. Against 3 measured activation energies of hydrides' and HCl's sticking on Si(001) and Ge(001), with zero-point terms added and the lowest of our mechanisms for each, r²SCAN+rVV10 was off by 0.33 eV on average (98% of their mean size), and too low in each. On the same structures the error was 0.26 eV (77%) in HSE06-D3(BJ), 0.21 eV (62%) in rev-vdW-DF2, 0.19 eV (57%) in RPBE. An apparent activation energy of sticking is only a rough measure of the saddle's energy from the gas. RPBE has no dispersion term, so can put a state that dispersion binds, as it does a large adsorbed molecule, far too high. The methods' agreement is therefore also counted without it."], "members": [{"member": "(001)-2×1", "note": "Its own record lists a doubt.", "r²SCAN+rVV10": -2.44, "HSE06-D3(BJ)": -2.65, "rev-vdW-DF2": -2.29, "RPBE": -1.52}, {"member": "(001)-2×1 in a cell of four dimers", "r²SCAN+rVV10": -2.45, "HSE06-D3(BJ)": -2.66, "rev-vdW-DF2": -2.3, "RPBE": -1.52}], "agreement": {"margin": 0.03, "all methods but RPBE": {"on_each_member's_sign": {"agree": 2, "disagree": 0}, "on_each_pair's_order": {"agree": 0, "disagree": 0, "too_close_to_tell": 1}}, "all methods": {"on_each_member's_sign": {"agree": 2, "disagree": 0}, "on_each_pair's_order": {"agree": 0, "disagree": 0, "too_close_to_tell": 1}}, "HSE06-D3(BJ) against r²SCAN+rVV10": {"on_each_member's_sign": {"agree": 2, "disagree": 0}, "on_each_pair's_order": {"agree": 0, "disagree": 0, "too_close_to_tell": 1}, "mean_difference": -0.21, "mean_absolute_difference_as_percent_of_the_mean_size": 8.6, "mean_absolute_difference_in_changes_between_members_as_percent_of_their_mean_size": null}, "rev-vdW-DF2 against r²SCAN+rVV10": {"on_each_member's_sign": {"agree": 2, "disagree": 0}, "on_each_pair's_order": {"agree": 0, "disagree": 0, "too_close_to_tell": 1}, "mean_difference": 0.15, "mean_absolute_difference_as_percent_of_the_mean_size": 6.1, "mean_absolute_difference_in_changes_between_members_as_percent_of_their_mean_size": null}, "RPBE against r²SCAN+rVV10": {"on_each_member's_sign": {"agree": 2, "disagree": 0}, "on_each_pair's_order": {"agree": 0, "disagree": 0, "too_close_to_tell": 1}, "mean_difference": 0.925, "mean_absolute_difference_as_percent_of_the_mean_size": 37.8, "mean_absolute_difference_in_changes_between_members_as_percent_of_their_mean_size": null}}}]}